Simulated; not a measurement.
{"formula": "CdZnSe2", "space_group": "R3m", "property": "barrier to an ion's migration", "of": {"ion": "Zn", "charge": 2, "mechanism": "vacancy", "path": "the easiest"}, "method": {"name": "HSE06 in a supercell, on paths from nudged elastic bands in the learned potential PET-MAD", "program": "The DFT code, with UPET 0.3.1 and ASE 3.30 for the paths", "known_error": "In our tests on 21 barriers of charged defects in insulators, nearly all of them vacancies, HSE06 missed the measured one by 0.16 eV on average and was too low in 17, where r²SCAN missed by 0.13 eV."}, "notes": ["The barrier is the least energy, above the lowest form of one isolated vacancy, at which the hops that were found join into an endless path. The energy to make the vacancy, its binding to other defects, and zero-point motion are left out.", "The potential's own figures and the size corrections come from structures that the learned potential PET-MAD relaxed and DFT didn't. The potential was trained on r²SCAN, and has no notion of charge.", "Each energy has its own size correction, for the strain between the defect and its periodic copies, which the potential finds in a cell of 256 atoms. By a sum over point charges, the charge's interaction with its copies makes the barrier too high by about 0.5 eV divided by the static permittivity, which wasn't calculated.", "HSE06 samples the supercell's whole zone with one special k-point.", "The search follows a limited number of forms and hops, and can miss a lower path.", "Fixed settings of the search for hops, unless a run says otherwise: BFGS relaxes the defect's forms to 0.015 eV/Å or for 150 steps, whichever comes first. Each hop is first relaxed halfway along, in up to 5 of the roomiest ways past the atoms in between. Only hops that may bear on a barrier, and a few more, get a band, by one of those ways. Another way gets one only if its middle lies below that band's top, so a lower way can be missed. A band starts with 5 to 9 images between its ends, and has springs of 1 eV/Å² and the improved tangent. FIRE moves it to 0.3 eV/Å or for 25 steps, and then, with its top image climbing and looser limits for the others, to 0.04 eV/Å or for 80 steps. A band that passes a resting place is split there. A top image that hasn't settled is then moved on its own, by BFGS. A hop is given up if its ends relax to other places, if over 0.12 eV/Å is left on its top image, or if an atom jumps over 2.2 Å between images. In a larger cell BFGS relaxes each form and saddle to 0.01 eV/Å or for 110 steps, with a saddle kept from moving along its unstable mode, or along its band if none is found. It counts as lost there if its fastest atom's distance to one of its 4 nearest neighbours changes by over 0.3 Å. Any band still running 120 minutes into the search is stopped, and so is any relaxation at 180 minutes.", "Fixed settings of the denser bands in PET-MAD: up to 12 hops that still have no saddle, and may decide the easiest path or the barrier that was asked for, get such bands from two starts, and keep the lower. Those have 7 to 35 images between their ends, whatever number the run has set, and springs of 5 eV/Å². FIRE moves them whole for up to 250 steps, and only then do their top images climb, by BFGS. They are given up 220 minutes into the search, and in this potential the search's other two limits on time are 180 minutes longer than usual.", "Fixed settings of DFT's correction of a hop: it takes up to 10 quasi-Newton steps, which start from the potential's force constants and move no atom over 0.2 Å. They end once the next is predicted to change the energy by under 0.02 eV, or 0.06 after the last that is allowed, and that change is added. A saddle whose first forces reach 0.15 eV/Å (rms) is also tested by a step off it, if any step is left. HSE06 takes its own such steps after the semilocal functional's, from that one's geometry and force constants wherever it has settled the cell.", "The remaining notes are on the crystal's structure and ground state.", "The gap in r²SCAN+rVV10 is typically 20 to 30% too narrow, by our tests."], "values": {"barrier_eV": 1.07, "path_crosses_the_crystal": "in the ab plane", "hops_calculated_in_DFT": [{"between": "two Zn sites", "length_Å": 4.14, "direction": "along a", "saddle_above_the_lowest_form_eV": 1.07}], "neighbours_of_the_moving_ion": {"at_the_limiting_saddle": "3 Se at 2.33 to 2.60 Å, 1 more Se at 3.11 Å and 1 Cd at 3.25 Å", "nearest_other_atom_there": "Se at 3.48 Å", "nearest_Se_there_had_they_not_moved": "1.95 to 2.89 Å", "nearest_Se_when_it_is_on_its_lattice_site": "4 at 2.43 to 2.50 Å"}, "size_correction_in_the_barrier_eV": -0.07, "by_the_learned_potential_alone": {"barrier_eV": 1.1, "energies_along_the_limiting_hop_without_size_correction_eV": [0.0, 0.24, 0.85, 1.16, 1.12, 1.05, 0.67, 0.23, 0.0], "limiting_hop_bows_by_Å": 0.8}}, "structure": {"cell": {"a": 4.135, "c": 20.51}, "sites": [["Cd", "3a", 0, 0, 0], ["Zn", "3a", 0, 0, 0.4974], ["Se", "3a", 0, 0, 0.1282], ["Se", "3a", 0, 0, 0.6161]], "relaxed_in": "r²SCAN+rVV10", "starting_structure": "a calculated one from the Materials Project"}, "ground_state": {"method": "r²SCAN+rVV10", "program": "dft", "energy_above_hull_meV_per_atom": 27, "magnetic_order": "none"}, "notes_on_the_results": {"notes": ["The supercell has 64 atoms and repeats every 11.7 Å, with the crystal's lattice held. The vacancy is made by removing Zn²⁺, against a uniform background charge, so no polaron goes with it. The lattice is r²SCAN+rVV10's, and HSE06's own could give another barrier. Nothing is added to HSE06 for the dispersion forces that the ground state's method has. The potential has no notion of charge, so its own energies may be those of another charge.", "For comparison, r²SCAN+rVV10 by the DFT code puts the limiting saddle 1.02 eV above the same form of the vacancy, with the same correction for the cell's size, where HSE06 has 1.07. r²SCAN+rVV10's forces were already small for the vacancy and the saddle, which it left as the potential had relaxed them.", "On the vacancy as the potential had relaxed it, HSE06 found forces of 0.10 eV/Å (rms), and took 1 step, which moved atoms by up to 0.06 Å. On the saddle as the potential had relaxed it, HSE06 found forces of 0.10 eV/Å (rms), and took 1 step, which moved atoms by up to 0.08 Å.", "In the supercell the potential has 1.16 eV for the saddle that limits its own easiest path, and on the same structures, with no atom moved, a second potential, PET-OMat, has 1.13 eV.", "The remaining notes are on the crystal's structure and ground state.", "Another structure of this formula, one built by analogy in space group I-42d, lies 23 meV per atom below the crystal."]}, "run_times": {"this_property": ["HSE06 single point, 5 runs: from 9 s (4 atoms, 49 k-points) to 1.8 min (63 atoms, 1 k-point, charged cell) on 16 vCPUs (AMD EPYC), summing to 6.8 min.", "r²SCAN+rVV10 single point, 3 runs: from 5 s (4 atoms, 49 k-points) to 52 s (63 atoms, 1 k-point, charged cell) on 4 vCPUs (AMD EPYC), summing to 1.8 min.", "The learned potential PET-MAD, relaxations and nudged elastic bands for a vacancy's hops, then single points of the smaller cell in PET-OMat (63 atoms, at least 1 path, minima and saddles relaxed again with 255 atoms): 1.9 min on 16 vCPUs (AMD EPYC).", "The learned potential PET-MAD, finite-difference Hessian to precondition DFT's steps, 2 runs (63 atoms): 50 to 60 s each on 4 vCPUs (AMD EPYC).", "Together these used 2.5 vCPU-hours."]}}